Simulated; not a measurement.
{"what": "The least recoil energy that knocks Cl off a surface, as in sputtering and in the ion step of plasma atomic layer etching", "surface": "bare TiN(100), then modified (added Cl: 8 in the cell, or 11.2 per nm²)", "kick": "It's given to the Cl atom, along the outward normal.", "series": "Other records change the material, its ending, the modifier, its coverage, the kicked atoms or the angle.", "method": "Born–Oppenheimer molecular dynamics in plane-wave PAW DFT, with r²SCAN in VASP, a cutoff of 400 eV and no dipole correction. It has a shifted 2×2 mesh, Gaussian smearing of 0.2 eV, whose free energy it follows, and the PAW files Cl, N and Ti_pv.", "search": "The kicked atoms are given one common velocity, and the rest start still, at 0 K. Velocity Verlet moves them on VASP's forces, with no thermostat and a time step that keeps each move under about 0.1 Å. As bonds stretch, the electrons are solved again from spin-polarised starts, and a lower state is taken. A trial near the threshold then goes back to about where that state became the lower. The energy that it still gains is added to the outward motion of the kicked atoms and their ligands. A trial ends once the leading atom has turned back, or has come clear, with whatever it carries, by 2.5 Å more than the covalent radii's sum and at least 4 Å, or by 0.8 Å less once it's over the whole slab and pulled by under 0.2 eV/Å. One that does neither in 1.6 ps or 700 steps, or that nears the slab's next image, counts as not leaving. One that is clear counts as leaving if it has energy to spare. That is its kinetic energy along the normal, less the binding that remains and the numerical drift of the total energy, of which a hot molecule, or one with atoms that weren't kicked, is charged only its rise's share. The binding comes from the slab and the fragment calculated apart, each neutral and as it stands. Kicks are tried until one that takes it off and one that doesn't lie within 6%. That assumes that a stronger kick never does less, which can fail where the atom runs into others or can take them with it. Where that seemed likely, a weaker kick was tried too.", "limits": "This is one site and one direction, and counts only the first flight. What leaves is taken to be neutral, and the electrons stay in their lowest state that was found. Their total spin is free to change, which a real flight may be too quick for, and would then cost more. There are no vibrations, which would spread the threshold, and no spin–orbit coupling, which would lower it for a heavy open-shell atom. It isn't the ion energy at which sputtering begins, since an ion passes on only part of its energy, and that has to be turned outwards.", "check_against_measurements": "Three thresholds in r²SCAN were checked against electron-beam damage. A threshold's largest part is the energy to free an atom, which was checked by 24 elements' cohesive energies, without zero-point or spin–orbit terms. In r²SCAN those are a mean of 0.36 eV (6%) off, and the differences between elements 0.51 eV (25%), of which 94% have the right sign. The three thresholds meet the marks that were set beforehand, and those differences miss theirs, of 20%. Neither check has a surface of this sort, so it's unchecked.", "slab": "Ti₃₂Cl₈N₃₂, over 71 Å². The slab was cut from the bulk crystal, with 4 atomic layers. The lowest 2 are held at the bulk's places. The modified layer is the lowest, in r²SCAN+rVV10 in our DFT code, of those that learned potentials proposed after 12,464 trial structures. A plasma leaves a layer that is less ordered, and often thicker. Its lattice is r²SCAN+rVV10's, from our DFT code. Its free atoms were relaxed in r²SCAN in VASP, to a largest force of 0.02 eV/Å.", "threshold_in_r²SCAN": {"eV": 3.3, "between_eV": [3.139, 3.312], "found": "where the spare energy vanishes, by interpolation", "the_Cl_leaves_just_above_it_as": "Cl", "ratio_to_the_frozen_removal_energy": 0.94}, "doubts": ["Some of these results are doubtful; see the notes after them."], "the_kicked_atoms": {"about": "In r²SCAN, before the kick. Bonds are judged by distance, up to 1.25 times the covalent radii's sum, but none is counted between a compound's cations, and only one for an H on a non-metal. Bader's charges scatter by about 0.1 e between like atoms.", "kicked_mass_Da": 35.5, "depth_of_the_Cl_under_the_highest_atom_Å": 0.0, "bonds_to_the_rest_Å": {"Cl–Ti": [2.28]}, "Bader_charges_e": {"the_kicked_Cl": -0.55, "mean_of_the_atoms_that_hold_it": {"Ti": 1.92}}}, "frozen_removal_energy": {"about": "The energy to take the kicked atoms far away with every atom frozen, theirs and the slab's, as single points on the r²SCAN structure. The slab and the free atoms are each neutral, and each the lowest that a few starting spins led to. The other methods start from r²SCAN's electronic states, and only rVV10 has long-range dispersion. Nothing relaxes, so it's more than a desorption energy.", "eV": {"r²SCAN": 3.5, "r²SCAN+rVV10": 3.61, "PBEsol": 3.65, "RPBE": 3.11}, "the_methods": "agree that it costs energy", "spread_eV": 0.54, "spread_%_of_r²SCAN's": 15.3, "moments_in_r²SCAN_μB": {"free Cl": 1, "the slab that is left": 0.0}}, "trials_in_r²SCAN": [{"kick_eV": 3.139, "outcome": "Cl comes clear, but would fall back", "after_fs": 82, "steps_calculated": 31, "highest_rise_Å": 2.08, "kinetic_energy_along_the_normal_eV": 0.51, "binding_that_remains_eV": 0.63, "spare_eV": -0.15, "gained_by_changes_of_spin_state_eV": 0.02, "drift_of_the_total_energy_%_of_the_kick": 1.0}, {"kick_eV": 3.312, "outcome": "Cl leaves", "after_fs": 78, "steps_calculated": 30, "highest_rise_Å": 2.13, "kinetic_energy_along_the_normal_eV": 0.65, "binding_that_remains_eV": 0.62, "spare_eV": 0.01, "gained_by_changes_of_spin_state_eV": 0.02, "drift_of_the_total_energy_%_of_the_kick": 0.4}, {"kick_eV": 3.494, "outcome": "Cl leaves", "after_fs": 72, "steps_calculated": 28, "highest_rise_Å": 2.12, "kinetic_energy_along_the_normal_eV": 0.83, "binding_that_remains_eV": 0.65, "spare_eV": 0.17, "gained_by_changes_of_spin_state_eV": 0.02, "drift_of_the_total_energy_%_of_the_kick": 0.4}, {"kick_eV": 5.201, "outcome": "Cl leaves", "after_fs": 54, "steps_calculated": 26, "highest_rise_Å": 2.3, "kinetic_energy_along_the_normal_eV": 2.48, "binding_that_remains_eV": 0.68, "spare_eV": 1.79, "gained_by_changes_of_spin_state_eV": 0.02, "drift_of_the_total_energy_%_of_the_kick": 0.0}], "the_slowest_flight_that_left": {"about": "In r²SCAN, after the kick of 3.312 eV. The rise, the kinetic energy and the pull are along the normal, for the centre of mass of the kicked atoms with any ligands that hung on them, less any that have broken away. Their moment is that within the PAW spheres, which hold only part of it.", "columns": ["fs", "rise_Å", "kinetic_energy_eV", "the_cell's_potential_energy_eV", "pull_back_eV_per_Å", "moment_μB"], "rows": [[14.25, 0.57, 2.43, 0.88, 2.13, 0.0], [27.6, 1.01, 1.57, 1.72, 1.69, 0.0], [47.24, 1.51, 0.94, 2.25, 0.85, 0.24], [72.51, 2.03, 0.67, 2.3, 0.25, 0.38]], "hardest_pull_eV_per_Å": 2.13, "at_a_rise_of_Å": 0.57, "as_Cl_comes_clear": {"angle_from_the_normal_deg": 1, "kinetic_energy_of_its_sideways_motion_eV": 0.0, "kinetic_energy_of_the_slab_eV": 0.34, "largest_move_of_an_atom_of_the_slab_Å": 0.2}}, "least_energy_of_a_particle_that_could_give_the_kick": {"about": "By the kinematics of one elastic head-on collision, from the r²SCAN threshold. They hold only for one direct hit from behind the atom, as by an electron that has crossed a thin foil, and aren't thresholds for a plasma's ions.", "an_ion_eV": {"He": 9.04, "Ne": 3.57, "Ar": 3.31, "Kr": 3.95, "Xe": 4.92}, "an_electron_keV": 50.7}, "tests_of_the_method": {"The frozen removal energy in r²SCAN on a shifted 4×4 mesh": {"eV": 3.44, "difference_eV": -0.06, "difference_%": -1.8}, "The frozen removal energy in r²SCAN with harder or semicore PAW files at 600 eV": {"eV": 3.56, "difference_eV": 0.06, "difference_%": 1.6}}, "structure": {"about": "In Å, with atoms counted from 0.", "cell": [[8.449, 0.0, 0.0], [0.0, 8.449, 0.0], [0.0, 0.0, 25.0]], "symbols": ["Ti", "Ti", "Ti", "Ti", "Ti", "Ti", "Ti", "Ti", "N", "N", "N", "N", "N", "N", "N", "N", "Ti", "Ti", "Ti", "Ti", "Ti", "Ti", "Ti", "Ti", "N", "N", "N", "N", "N", "N", "N", "N", "Ti", "Ti", "Ti", "Ti", "N", "N", "N", "N", "Ti", "Ti", "Ti", "Ti", "N", "N", "N", "N", "Ti", "Ti", "Ti", "Ti", "N", "N", "N", "N", "Ti", "Ti", "Ti", "Ti", "N", "N", "N", "N", "Cl", "Cl", "Cl", "Cl", "Cl", "Cl", "Cl", "Cl"], "positions": [[2.112, 4.224, 2.0], [4.224, 6.336, 2.0], [2.112, 0.0, 2.0], [4.224, 2.112, 2.0], [6.336, 4.224, 2.0], [0.0, 6.336, 2.0], [6.336, 0.0, 2.0], [0.0, 2.112, 2.0], [4.224, 4.224, 2.0], [6.336, 6.336, 2.0], [4.224, 0.0, 2.0], [6.336, 2.112, 2.0], [0.0, 4.224, 2.0], [2.112, 6.336, 2.0], [0.0, 0.0, 2.0], [2.112, 2.112, 2.0], [4.224, 4.224, 4.112], [6.336, 6.336, 4.112], [4.224, 0.0, 4.112], [6.336, 2.112, 4.112], [0.0, 4.224, 4.112], [2.112, 6.336, 4.112], [0.0, 0.0, 4.112], [2.112, 2.112, 4.112], [6.336, 4.224, 4.112], [0.0, 6.336, 4.112], [6.336, 0.0, 4.112], [0.0, 2.112, 4.112], [2.112, 4.224, 4.112], [4.224, 6.336, 4.112], [2.112, 0.0, 4.112], [4.224, 2.112, 4.112], [6.355, 4.225, 6.309], [-0.006, 6.298, 6.315], [6.34, 0.0, 6.327], [-0.006, 2.151, 6.315], [-0.001, 4.225, 6.183], [2.109, 6.339, 6.305], [0.008, 0.0, 6.265], [2.109, 2.11, 6.305], [2.071, 0.001, 10.791], [2.035, 6.266, 8.461], [-0.046, 0.001, 8.457], [2.035, 2.185, 8.461], [2.227, 4.225, 8.307], [4.253, 6.32, 8.355], [2.111, 0.001, 8.622], [4.253, 2.129, 8.354], [10.563, 0.0, 6.496], [4.231, 2.127, 6.316], [10.537, -4.224, 6.366], [4.231, -2.127, 6.316], [4.222, 0.0, 6.309], [6.337, 2.114, 6.286], [4.217, -4.224, 6.248], [6.337, -2.113, 6.286], [4.292, 0.0, 8.48], [6.442, 2.25, 8.604], [4.213, -4.224, 8.663], [6.442, -2.249, 8.604], [6.34, 0.0, 8.354], [8.445, 2.018, 8.257], [6.212, -4.224, 8.257], [8.445, -2.016, 8.258], [1.817, 6.096, 10.823], [6.701, -2.544, 10.767], [-0.242, 0.0, 10.833], [4.176, -4.224, 10.858], [6.701, 2.544, 10.767], [2.109, 0.002, 13.072], [1.816, 2.355, 10.822], [4.435, 0.0, 10.868]], "held_atoms": [0, 1, 2, 3, 4, 5, 6, 7, 8, 9, 10, 11, 12, 13, 14, 15, 16, 17, 18, 19, 20, 21, 22, 23, 24, 25, 26, 27, 28, 29, 30, 31], "kicked_atoms": [69], "direction_of_the_kick": [0, 0, 1], "moves_of_over_0.2_Å_by_the_end_of_the_trial_at_3.312_eV": {"Cl 69": [-0.02, 0.0, 2.13]}}, "notes_on_the_results": {"doubts": ["At 3.139 eV much binding remained where the trajectory stopped, 0.63 eV (20% of the kick). That usually means that the fragment still shares charge with the slab, which r²SCAN exaggerates. Any further loss to the slab is neglected.", "At 3.312 eV much binding remained where the trajectory stopped, 0.62 eV (19% of the kick). That usually means that the fragment still shares charge with the slab, which r²SCAN exaggerates. Any further loss to the slab is neglected."]}, "run_times": ["r²SCAN relaxation in VASP (72 atoms): 962 s on 32 vCPUs (AMD EPYC).", "single point in VASP (r²SCAN), 10 runs (71 to 72 atoms): 227 to 1,186 s each on 32 vCPUs (AMD EPYC, Intel Xeon).", "single points of a free atom or molecule in VASP, in several spin states (r²SCAN), 2 runs (1 atoms): 31 to 45 s each on 16 vCPUs (AMD EPYC).", "a leg of a r²SCAN trajectory in VASP, 6 runs (72 atoms): 1,544 to 5,037 s each on 32 vCPUs (AMD EPYC, Intel Xeon).", "single points in VASP (r²SCAN, r²SCAN+rVV10, PBEsol, RPBE), 2 runs (71 to 72 atoms): 271 to 424 s each on 32 vCPUs (AMD EPYC, Intel Xeon).", "single points of a free atom or molecule in VASP, in several spin states (r²SCAN, r²SCAN+rVV10, PBEsol, RPBE) (1 atoms): 41 s on 16 vCPUs (AMD EPYC).", "r²SCAN single point in VASP, with Bader's charges by critic2 (72 atoms): 341 s on 32 vCPUs (Intel Xeon)."]}